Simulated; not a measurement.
{"series": "H that leaves one passivated site, to end in a back bond (at H126, a dangling bond on Si, backed by three Si) in a stack of HfSiO₄ on Si(001), by the charge", "what_changes": "the charge", "about": "These values are gathered from the members' own records, and the series may have further members that aren't given here. A pair of members is compared in the methods that have both. The methods disagree on it if two put it in opposite orders, each by more than any stated margin, and it's otherwise too close to tell if one is within that margin. Signs are counted likewise. A percentage is null where the mean size is within the margin. Agreement between methods doesn't show that they're right.", "quantities": [{"quantity": "the barrier from the start, in eV", "methods_and_checks": [{"for": ["−1"], "about": "Plane-wave PAW DFT, with waves that fade out about a cutoff of 510 eV and end at 561, the one k-point (¼, ¼, ¼) and 0.01 eV of Gaussian smearing. A learned potential proposed each route, and r²SCAN and HSE06 each relaxed its ends and its elastic band, unless a member's note says otherwise. The other hybrids are single points on HSE06's path, and the other functionals on r²SCAN's. Each member has its own lowest route, so the partner atoms can differ, as well as what the series changes. A route has a start and an end. Each is this route's own local minimum, with the reactants or the products side by side, and their lowest form can lie well under it. Against 10 measured activation energies of H₂'s reaction with dangling bonds and of the H's loss, with zero-point terms, HSE06 was 0.35 eV off on average (16% of their size). That missed our marks, but beat predicting no change between like cases. The others' mean misses were: HISS 0.36 eV (17%), r²SCAN 0.39 eV (18%). At the Si and Ge of a channel, its barriers counted from H₂ in the gas were on average 0.33 eV too low (21%), and its energies to free an H atom 0.48 eV too high (18%). Some of the measured barriers count from H₂ dissolved in the oxide, which could move that first error by 0.1 eV (6%) either way. Those are all in Si, SiGe, SiC or SiO₂, and no other material's, passivant's or step's energy was checked. "}, {"for": ["no added charge"], "about": "Plane-wave PAW DFT, with waves that fade out about a cutoff of 510 eV and end at 561, the one k-point (¼, ¼, ¼) and 0.01 eV of Gaussian smearing. A learned potential proposed each route, and r²SCAN and HSE06 each relaxed its ends and its elastic band, unless a member's note says otherwise. The other hybrids are single points on HSE06's path, and the other functionals on r²SCAN's. Each member has its own lowest route, so the partner atoms can differ, as well as what the series changes. A route has a start and an end. Each is this route's own local minimum, with the reactants or the products side by side, and their lowest form can lie well under it. Against 10 measured activation energies of H₂'s reaction with dangling bonds and of the H's loss, with zero-point terms, HSE06 was 0.35 eV off on average (16% of their size). That missed our marks, but beat predicting no change between like cases. The others' mean misses were: HISS 0.36 eV (17%), r²SCAN 0.39 eV (18%). At the Si and Ge of a channel, its barriers counted from H₂ in the gas were on average 0.33 eV too low (21%), and its energies to free an H atom 0.48 eV too high (18%). Some of the measured barriers count from H₂ dissolved in the oxide, which could move that first error by 0.1 eV (6%) either way. Those are all in Si, SiGe, SiC or SiO₂, and no other material's, passivant's or step's energy was checked."}], "members": [{"member": "−1", "note": "It breaks Si5–Si8. It forms Si5–H235. The hybrids' values are single points on r²SCAN's path. In HSE06, HISS and r²SCAN throughout the step a carrier stays in the stack's own bands, or on atoms further from the site, so the reacting atoms have another charge than the cell's, and the energies have no correction.", "HSE06": 1.68, "HISS": 1.83, "r²SCAN": 1.58}, {"member": "no added charge", "note": "It breaks Si5–Si8. It forms Si5–H235.", "HSE06": 1.67, "HISS": 1.83, "r²SCAN": 1.58, "RPBE": 1.52}], "agreement": {"margin": 0.05, "all methods": {"on_each_member's_sign": {"agree": 2, "disagree": 0}, "on_each_pair's_order": {"agree": 0, "disagree": 0, "too_close_to_tell": 1}}, "HISS against HSE06": {"on_each_member's_sign": {"agree": 2, "disagree": 0}, "on_each_pair's_order": {"agree": 0, "disagree": 0, "too_close_to_tell": 1}, "mean_difference": 0.155, "mean_absolute_difference_as_percent_of_the_mean_size": 9.3, "mean_absolute_difference_in_changes_between_members_as_percent_of_their_mean_size": null}, "r²SCAN against HSE06": {"on_each_member's_sign": {"agree": 2, "disagree": 0}, "on_each_pair's_order": {"agree": 0, "disagree": 0, "too_close_to_tell": 1}, "mean_difference": -0.095, "mean_absolute_difference_as_percent_of_the_mean_size": 5.7, "mean_absolute_difference_in_changes_between_members_as_percent_of_their_mean_size": null}}}, {"quantity": "the reverse barrier, in eV", "methods_and_checks": [{"for": ["−1"], "about": "Plane-wave PAW DFT, with waves that fade out about a cutoff of 510 eV and end at 561, the one k-point (¼, ¼, ¼) and 0.01 eV of Gaussian smearing. A learned potential proposed each route, and r²SCAN and HSE06 each relaxed its ends and its elastic band, unless a member's note says otherwise. The other hybrids are single points on HSE06's path, and the other functionals on r²SCAN's. Each member has its own lowest route, so the partner atoms can differ, as well as what the series changes. A route has a start and an end. Each is this route's own local minimum, with the reactants or the products side by side, and their lowest form can lie well under it. Against 10 measured activation energies of H₂'s reaction with dangling bonds and of the H's loss, with zero-point terms, HSE06 was 0.35 eV off on average (16% of their size). That missed our marks, but beat predicting no change between like cases. The others' mean misses were: HISS 0.36 eV (17%), r²SCAN 0.39 eV (18%). At the Si and Ge of a channel, its barriers counted from H₂ in the gas were on average 0.33 eV too low (21%), and its energies to free an H atom 0.48 eV too high (18%). Some of the measured barriers count from H₂ dissolved in the oxide, which could move that first error by 0.1 eV (6%) either way. Those are all in Si, SiGe, SiC or SiO₂, and no other material's, passivant's or step's energy was checked. "}, {"for": ["no added charge"], "about": "Plane-wave PAW DFT, with waves that fade out about a cutoff of 510 eV and end at 561, the one k-point (¼, ¼, ¼) and 0.01 eV of Gaussian smearing. A learned potential proposed each route, and r²SCAN and HSE06 each relaxed its ends and its elastic band, unless a member's note says otherwise. The other hybrids are single points on HSE06's path, and the other functionals on r²SCAN's. Each member has its own lowest route, so the partner atoms can differ, as well as what the series changes. A route has a start and an end. Each is this route's own local minimum, with the reactants or the products side by side, and their lowest form can lie well under it. Against 10 measured activation energies of H₂'s reaction with dangling bonds and of the H's loss, with zero-point terms, HSE06 was 0.35 eV off on average (16% of their size). That missed our marks, but beat predicting no change between like cases. The others' mean misses were: HISS 0.36 eV (17%), r²SCAN 0.39 eV (18%). At the Si and Ge of a channel, its barriers counted from H₂ in the gas were on average 0.33 eV too low (21%), and its energies to free an H atom 0.48 eV too high (18%). Some of the measured barriers count from H₂ dissolved in the oxide, which could move that first error by 0.1 eV (6%) either way. Those are all in Si, SiGe, SiC or SiO₂, and no other material's, passivant's or step's energy was checked."}], "members": [{"member": "−1", "note": "It breaks Si5–Si8. It forms Si5–H235. The hybrids' values are single points on r²SCAN's path. In HSE06, HISS and r²SCAN throughout the step a carrier stays in the stack's own bands, or on atoms further from the site, so the reacting atoms have another charge than the cell's, and the energies have no correction.", "HSE06": 0.15, "HISS": 0.21, "r²SCAN": 0.13}, {"member": "no added charge", "note": "It breaks Si5–Si8. It forms Si5–H235.", "HSE06": 0.16, "HISS": 0.21, "r²SCAN": 0.13, "RPBE": 0.12}], "agreement": {"margin": 0.05, "all methods": {"on_each_member's_sign": {"agree": 2, "disagree": 0}, "on_each_pair's_order": {"agree": 0, "disagree": 0, "too_close_to_tell": 1}}, "HISS against HSE06": {"on_each_member's_sign": {"agree": 2, "disagree": 0}, "on_each_pair's_order": {"agree": 0, "disagree": 0, "too_close_to_tell": 1}, "mean_difference": 0.055, "mean_absolute_difference_as_percent_of_the_mean_size": 35.5, "mean_absolute_difference_in_changes_between_members_as_percent_of_their_mean_size": null}, "r²SCAN against HSE06": {"on_each_member's_sign": {"agree": 2, "disagree": 0}, "on_each_pair's_order": {"agree": 0, "disagree": 0, "too_close_to_tell": 1}, "mean_difference": -0.025, "mean_absolute_difference_as_percent_of_the_mean_size": 16.1, "mean_absolute_difference_in_changes_between_members_as_percent_of_their_mean_size": null}}}, {"quantity": "the reaction energy, in eV", "methods_and_checks": [{"for": ["−1"], "about": "Plane-wave PAW DFT, with waves that fade out about a cutoff of 510 eV and end at 561, the one k-point (¼, ¼, ¼) and 0.01 eV of Gaussian smearing. A learned potential proposed each route, and r²SCAN and HSE06 each relaxed its ends and its elastic band, unless a member's note says otherwise. The other hybrids are single points on HSE06's path, and the other functionals on r²SCAN's. Each member has its own lowest route, so the partner atoms can differ, as well as what the series changes. A route has a start and an end. Each is this route's own local minimum, with the reactants or the products side by side, and their lowest form can lie well under it. Against 10 measured activation energies of H₂'s reaction with dangling bonds and of the H's loss, with zero-point terms, HSE06 was 0.35 eV off on average (16% of their size). That missed our marks, but beat predicting no change between like cases. The others' mean misses were: HISS 0.36 eV (17%), r²SCAN 0.39 eV (18%). At the Si and Ge of a channel, its barriers counted from H₂ in the gas were on average 0.33 eV too low (21%), and its energies to free an H atom 0.48 eV too high (18%). Some of the measured barriers count from H₂ dissolved in the oxide, which could move that first error by 0.1 eV (6%) either way. Those are all in Si, SiGe, SiC or SiO₂, and no other material's, passivant's or step's energy was checked. "}, {"for": ["no added charge"], "about": "Plane-wave PAW DFT, with waves that fade out about a cutoff of 510 eV and end at 561, the one k-point (¼, ¼, ¼) and 0.01 eV of Gaussian smearing. A learned potential proposed each route, and r²SCAN and HSE06 each relaxed its ends and its elastic band, unless a member's note says otherwise. The other hybrids are single points on HSE06's path, and the other functionals on r²SCAN's. Each member has its own lowest route, so the partner atoms can differ, as well as what the series changes. A route has a start and an end. Each is this route's own local minimum, with the reactants or the products side by side, and their lowest form can lie well under it. Against 10 measured activation energies of H₂'s reaction with dangling bonds and of the H's loss, with zero-point terms, HSE06 was 0.35 eV off on average (16% of their size). That missed our marks, but beat predicting no change between like cases. The others' mean misses were: HISS 0.36 eV (17%), r²SCAN 0.39 eV (18%). At the Si and Ge of a channel, its barriers counted from H₂ in the gas were on average 0.33 eV too low (21%), and its energies to free an H atom 0.48 eV too high (18%). Some of the measured barriers count from H₂ dissolved in the oxide, which could move that first error by 0.1 eV (6%) either way. Those are all in Si, SiGe, SiC or SiO₂, and no other material's, passivant's or step's energy was checked."}], "members": [{"member": "−1", "note": "It breaks Si5–Si8. It forms Si5–H235. The hybrids' values are single points on r²SCAN's path. In HSE06, HISS and r²SCAN throughout the step a carrier stays in the stack's own bands, or on atoms further from the site, so the reacting atoms have another charge than the cell's, and the energies have no correction.", "HSE06": 1.53, "HISS": 1.63, "r²SCAN": 1.46}, {"member": "no added charge", "note": "It breaks Si5–Si8. It forms Si5–H235.", "HSE06": 1.52, "HISS": 1.62, "r²SCAN": 1.45, "RPBE": 1.4}], "agreement": {"margin": 0.05, "all methods": {"on_each_member's_sign": {"agree": 2, "disagree": 0}, "on_each_pair's_order": {"agree": 0, "disagree": 0, "too_close_to_tell": 1}}, "HISS against HSE06": {"on_each_member's_sign": {"agree": 2, "disagree": 0}, "on_each_pair's_order": {"agree": 0, "disagree": 0, "too_close_to_tell": 1}, "mean_difference": 0.1, "mean_absolute_difference_as_percent_of_the_mean_size": 6.6, "mean_absolute_difference_in_changes_between_members_as_percent_of_their_mean_size": null}, "r²SCAN against HSE06": {"on_each_member's_sign": {"agree": 2, "disagree": 0}, "on_each_pair's_order": {"agree": 0, "disagree": 0, "too_close_to_tell": 1}, "mean_difference": -0.07, "mean_absolute_difference_as_percent_of_the_mean_size": 4.6, "mean_absolute_difference_in_changes_between_members_as_percent_of_their_mean_size": null}}}]}